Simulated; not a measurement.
{"formula": "K2FeBr4", "space_group": "P-1", "property": "relaxed structure and formation energy", "method": {"name": "r²SCAN+U+rVV10 (U = 2.5 eV on Fe)", "program": "dft", "known_error": "On oxides and halides with a U in our tests, it missed measured formation enthalpies by 0.03 eV per atom and volumes by 2% on average. Its competing phases and elements may have used any of our builds. Put on one zero, their energies agreed within 0.13 meV per atom in nine of ten, but about one magnetic run in fifty ended in another state."}, "notes": ["A learned potential took the relaxation's first steps, and DFT finished it. No distortion of lower symmetry was looked for, except any that an order of spins or orbitals brings, so the crystal may be unstable against one.", "The hull is built from a list of measured and predicted phases of these elements, in the same method. Most of those were relaxed by a learned potential and then loosely by DFT, which in a few left the potential's cell as it was.", "The energies of the metals with a U, and of O₂, F₂ and Cl₂, each have a shift that is fitted to measured formation enthalpies.", "A label such as K1 counts that element's sites, in the structure's order.", "The formation energy is relative to bcc K, Fe's fitted energy and solid Br₂.", "Its gap is called direct or indirect in the zone of the magnetic cell, which is twice as large as the crystal's primitive cell and folds its bands.", "In our tests on five chlorides and bromides, the gap in r²SCAN with a U was up to 1.5 eV too narrow.", "r²SCAN+U+rVV10 can choose the wrong magnetic order, or give one to a crystal that really has none.", "With a U, an order of the d orbitals can distort a crystal far more than it really does."], "caution": "Some of these results are doubtful; see the notes after them.", "values": {"formation_energy_eV_per_atom": -1.479, "energy_above_hull_meV_per_atom": 29, "band_gap_eV": 2.93, "gap_is_direct": true, "least_direct_gap_eV": 2.93, "density_g_per_cm3": 3.31, "volume_Å3_per_atom": 32.52, "magnetic_order": "antiferromagnetic", "kind_of_order_is_decided_in_this_method": true, "net_moment_μB_per_formula_unit": 0.0, "dimensions_of_bonding": 3, "is_polar": false, "nearest_neighbours_Å": {"Fe–Br": 2.44, "K–Br": 3.27}, "neighbours": {"K1": "7 Br at 3.27 to 3.67 Å [1 more Br at 4.19 Å]", "K2": "8 Br at 3.27 to 4.07 Å and 1 Fe at 4.01 Å [1 more Br at 4.66 Å]", "Fe": "4 Br (1 at 2.44, 1 at 2.45 and 2 at 2.47 Å) [FeBr₄ tetrahedron, angles 99 to 118°]", "Br1 and Br2": "1 Fe at 2.47 Å and 4 K at 3.28 to 3.37 Å", "Br3": "1 Fe at 2.45 Å and 3 K (1 at 3.30, 1 at 3.33 and 1 at 3.67 Å)", "Br4": "1 Fe at 2.44 Å and 4 K (2 at 3.27, 1 at 3.65 and 1 at 4.07 Å)"}, "shortest_distances_of_other_pairs_Å": {"K–Fe": 3.81}, "lowest_mixture_of_other_formulas": [{"formula": "KFeBr3", "space_group": "Pnma", "share_of_atoms": 0.714, "formation_energy_eV_per_atom": -1.32, "structure_is_from": "the Materials Project"}, {"formula": "KBr", "space_group": "Fm-3m", "share_of_atoms": 0.286, "formation_energy_eV_per_atom": -1.979, "structure_is_from": "the Materials Project"}], "energy_above_that_mixture_meV_per_atom": 29}, "structure": {"cell": {"a": 7.269, "b": 7.391, "c": 8.939, "alpha": 89.46, "beta": 71.49, "gamma": 89.14}, "sites": [["K", "2i", 0.2169, 0.2278, 0.446], ["K", "2i", 0.2576, 0.2667, 0.9351], ["Fe", "2i", 0.2319, 0.7489, 0.6971], ["Br", "2i", 0.002, 0.4963, 0.7448], ["Br", "2i", 0.0017, 0.9961, 0.2285], ["Br", "2i", 0.4099, 0.763, 0.4146], ["Br", "2i", 0.4185, 0.7349, 0.8805]], "relaxed_in": "r²SCAN+U+rVV10 (U = 2.5 eV on Fe)", "before_relaxation": {"source": "a calculated one from the Alexandria database", "space_group": "P2_1/m", "cell": {"a": 7.455, "b": 7.607, "c": 9.22, "beta": 108.26}, "sites": [["K", "2e", 0.2136, 0.25, 0.0501], ["K", "2e", 0.2667, 0.25, 0.5687], ["Fe", "2e", 0.7713, 0.25, 0.1998], ["Br", "2e", 0.576, 0.25, 0.3678], ["Br", "2e", 0.5957, 0.25, 0.9285], ["Br", "4f", 0.0088, 0.5013, 0.7404]]}}, "notes_on_the_results": {"notes": ["The lowest orders that were compared lie within 1 meV per magnetic atom of each other, so in this method the crystal would order only below about 10 K, if at all, unless other pairs of spins couple more strongly.", "The crystal's relaxation began in space group P2_1/m with 14 atoms in the primitive cell, and didn't keep that symmetry.", "No other structure of this formula was found to lie lower.", "Occupations of the d shells' natural orbitals, out of 1 for each spin, with U = 2.5 eV on Fe: Fe, majority 1.00 × 5 and minority 0.99, 0.10 × 2, 0.07, 0.05.", "The electrons with a U may settle in several states, and this is the lowest that a search found in this cell. The orbitals with a U have less symmetry than the starting structure, and the atoms were free to follow."]}, "run_times": {"relaxation_and_ground_state": ["The learned potential PET-OMat, first guess at the structure, which DFT may not use (14 atoms): 10 s on 4 vCPUs (AMD EPYC).", "r²SCAN+U+rVV10 single point, 31 runs (spin-polarised): from 7 s (14 atoms, 18 k-points, light settings) to 2.4 min (28 atoms, 60 k-points) on 16 vCPUs, summing to 11 min.", "r²SCAN+U+rVV10 single point (14 atoms, 18 k-points, light settings): 15 s on 4 vCPUs (Intel Xeon).", "r²SCAN+U+rVV10 search for the lowest filling of the orbitals, 2 runs (14 atoms, spin-polarised, light settings): 3.9 min (8 k-points) and 6.2 min (6 k-points) on 4 vCPUs (Intel Xeon).", "r²SCAN+U+rVV10 search for the lowest filling of the orbitals (28 atoms, 4 k-points, spin-polarised, light settings): 28 s on 16 vCPUs (Intel Xeon).", "r²SCAN+U+rVV10 relaxation, 2 runs (14 atoms, spin-polarised): 9 s (24 k-points, 2 steps) and 32 s (3×3×3 k-mesh, 8 steps) on 16 vCPUs.", "r²SCAN+U+rVV10 single point with band energies, 2 runs (28 atoms, 60 k-points, spin-polarised): 2.4 min (bands at 61 k-points) and 3.5 min (bands at 84 k-points) on 16 vCPUs.", "Together these used 5.4 vCPU-hours."]}}